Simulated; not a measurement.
{"formula": "ScMgAg", "space_group": "P-62m", "property": "electric field gradients and quadrupole couplings", "method": {"name": "r²SCAN", "program": "dft", "known_error": "In our tests on 74 crystals, 83 quadrupole couplings of various elements lay typically 10% from the measured ones, and within 25% four times in five, though small ones can be far off."}, "notes": ["The gradients are for atoms at rest. Vzz is the tensor's principal value of largest size. A coupling is the size of eQVzz/h, for the isotope's tabulated quadrupole moment Q (Stone, IAEA, INDC(NDS)-0833, 2021). A site's number counts its element's sites in the structure's order."], "caution": "Some of these results are doubtful; see the notes after them.", "structure": {"cell": {"a": 7.571, "c": 3.76}, "sites": [["Sc", "3f", 0.4086, 0, 0], ["Mg", "3g", 0.7421, 0, 0.5], ["Ag", "1a", 0, 0, 0], ["Ag", "2d", "1/3", "2/3", 0.5]], "relaxed_in": "r²SCAN", "starting_structure": "a calculated one from the Alexandria database"}, "values": {"sites": {"Sc": {"Vzz_1e21_V_per_m2": 1.44, "asymmetry": 0.16, "Vzz_axis": "at right angles to c (towards a neighbouring Ag)", "isotope": "45Sc", "quadrupole_coupling_size_MHz": 7.67, "highest_NQR_line_MHz": 1.64}, "Mg": {"Vzz_1e21_V_per_m2": 0.37, "asymmetry": 0.22, "isotope": "25Mg", "quadrupole_coupling_size_MHz": 1.76, "highest_NQR_line_MHz": 0.524}, "Ag1": {"Vzz_1e21_V_per_m2": 3.56, "asymmetry": 0.0}, "Ag2": {"Vzz_1e21_V_per_m2": 5.95, "asymmetry": 0.0}}}, "ground_state": {"method": "r²SCAN", "program": "dft", "energy_above_hull_meV_per_atom": 6, "magnetic_order": "none"}, "notes_on_the_results": {"notes": ["At Mg, Ag1 and Ag2, a coarser mesh of k-points may change the gradient by up to a quarter, or by 0.04 × 10²¹ V/m² where it is small."]}, "run_times": {"this_property": ["r²SCAN single point with electric field gradients (9 atoms, 2,662 k-points): 16 s on 16 vCPUs (AMD EPYC).", "r²SCAN single point with electric field gradients (9 atoms, 1,377 k-points): 34 s on 4 vCPUs (AMD EPYC).", "Together these used 6.5 vCPU-minutes."]}}